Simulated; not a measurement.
{"formula": "Ti2VRu", "space_group": "P4/mmm", "property": "Bader charges", "method": {"name": "r²SCAN, with Bader's analysis of the density", "program": "our DFT code", "known_error": "In our tests on over 100 crystals, our DFT code's and VASP's mean charges of an element differed by 0.01 e in the median, and by about 0.3 e at most, in perchlorates, where our DFT code's match a calculation with all the electrons."}, "notes": ["A Bader charge is not an oxidation state: in a salt it's usually smaller, and in an alloy it also counts how the atoms share the space.", "Our own script averages the atoms' charges, and gives any maximum of the density on a bond between two like atoms of a non-metal or metalloid to those atoms.", "Electrons between the atoms, as in an electride, count as an atom's unless the density has a maximum there.", "The remaining notes are on the crystal's structure and ground state.", "r²SCAN can give a metal moments that are too large, or that the real one lacks, and can choose the wrong order."], "caution": "The crystal's structure or ground state is in some doubt; see the notes after the results.", "values": {"mean_charges_e": {"Ti": 1.15, "V": -0.16, "Ru": -2.14}, "mean_basin_volumes_Å3": {"Ti": 10.7, "V": 15.4, "Ru": 23.6}}, "structure": {"cell": {"a": 4.401, "c": 3.116}, "sites": [["Ti", "2e", 0, 0.5, 0.5], ["V", "1a", 0, 0, 0], ["Ru", "1c", 0.5, 0.5, 0]], "relaxed_in": "r²SCAN", "starting_structure": "a calculated one from the Alexandria database"}, "ground_state": {"method": "r²SCAN", "program": "our DFT code", "energy_above_hull_meV_per_atom": 0, "magnetic_order": "antiferromagnetic"}, "notes_on_the_results": {"notes": ["The remaining notes are on the crystal's structure and ground state.", "In its magnetic order, a distortion strains the crystal by up to 0.5%, which is averaged out in the structure that is given."]}, "run_times": {"this_property": ["Our DFT code, r²SCAN single point with Bader charges (8 atoms, 720 k-points, spin-polarised): 11 s on 16 vCPUs (AMD EPYC)."]}}